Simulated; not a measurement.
{"formula": "ScVO2Br2", "space_group": "Pmm2", "property": "altermagnetism and spin splitting", "method": {"name": "r²SCAN+U+rVV10 (U = 1 eV on V)", "program": "dft", "known_error": "Its classing of a given order agreed with a second analysis for all 137 antiferromagnets in our tests, so it is as sure as the calculated order and structure."}, "notes": ["The remaining notes are on the crystal's structure and ground state.", "In our tests on oxides, the gap in r²SCAN with a U missed measured ones by 0.5 eV on average, and was about as often too wide as too narrow.", "r²SCAN+U+rVV10 can choose the wrong magnetic order, or give one to a crystal that really has none."], "values": {"is_altermagnet": false, "largest_spin_moment_within_a_sphere_μB": 1.56}, "structure": {"cell": {"a": 3.494, "b": 3.847, "c": 8.521}, "sites": [["Sc", "1a", 0, 0, 0], ["V", "1d", 0.5, 0.5, 0.2135], ["O", "1b", 0, 0.5, 0.0749], ["O", "1c", 0.5, 0, 0.1456], ["Br", "1b", 0, 0.5, 0.4289], ["Br", "1c", 0.5, 0, 0.7668]], "relaxed_in": "r²SCAN+U+rVV10 (U = 1 eV on V)", "starting_structure": "a calculated one from the Open Quantum Materials Database"}, "ground_state": {"method": "r²SCAN+U+rVV10", "program": "dft", "energy_above_hull_meV_per_atom": 16, "magnetic_order": "antiferromagnetic"}, "notes_on_the_results": {"notes": ["In the calculated order, spins are parallel out to 3.49 Å, and opposed in all of the V–V pairs at 3.85 Å and in all at 5.20 Å. The real crystal's pattern can be another.", "It isn't an altermagnet, since a translation takes one spin's atoms to the other's, which makes the two spins' bands the same at every k-point. None of the orders that were searched is one."]}}